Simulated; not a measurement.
{"step": "Ta(NH3)Cl2* → Ta(NH3)Cl* + Cl*", "face": "ε-TaN(10-11)", "about": "Part of a network of reactions for the thermal atomic layer deposition of TaN on itself. The slab was cut from the crystal at rev-vdW-DF2's lattice (a = 5.210, c = 2.913 Å), and is 9.2 Å thick, with its lowest 58% of atoms held and N outermost. In rev-vdW-DF2 it had the lowest surface energy of 12 endings with the film's own formula, of 4 low-index faces that aren't polar, each in its smallest cell. In rev-vdW-DF2's tests of this slab with Cl, CO and an adatom, a finer k-mesh than the energies' moved an energy of adsorption by up to 0.02 eV (0.7%), a wider cell (where the site was the same) by 0.006 eV (0.3%), and more held layers by 0.03 eV (1.1%), where the percentages are of those energies' mean size. Vibrations are taken on a rigid slab, so by the reduced mass the stretch of a bond to one of its N, other than H's, can be a quarter or more too low. The film is taken to be this form of the crystal, though it may grow in another, or be amorphous.", "method": "Plane-wave PAW DFT in our DFT code. rev-vdW-DF2 made the structures and vibrations, from starts that learned potentials proposed, and r²SCAN+rVV10, optB88-vdW and RPBE are single points on those structures. optB88-vdW is close kin to rev-vdW-DF2, so their agreement shows little, and RPBE has no dispersion, so it binds large fragments too weakly. A star marks what is adsorbed. Each fragment is alone in its cell on a clean face, where a film that grows is crowded and rough. Energies are electronic, with no zero-point energy unless they say so. The slab is Ta48N48, with its lowest 56 atoms held, in a cell of 1.12 nm² by 25 Å, with a dipole correction. Its k-mesh is 2×2 shifted for structures and 3×3 shifted for energies, which are extrapolated from a Gaussian smearing of 0.2 eV. Each energy had a search for lower electronic states. rev-vdW-DF2's also tested for a magnet, and the other methods have spin only where it found one. Wavenumbers are with the slab held still, so by the reduced mass the stretch of a bond to one of its atoms is too low, by up to about half where that atom is much the lighter. Reactants and products are each at their lowest found, and apart, from runs that aren't among those timed here. Atoms count as bonded within 1.22 times the sum of their covalent radii plus 0.1 Å, and hollows of different stacking aren't told apart.", "search": "The learned potential PET-MAD began 18 scans and 40 guesses with the bonds half made, and refined the lowest, which it also tried at 24 other places. Another learned potential climbed from 32 copies of the lowest tops. DFT tried 4 of the lowest paths, and a lower one may exist. Moves between sites and conformers are taken to be faster than the step. One calculator jumped between all these structures, which is the likely cause of any warning on its trajectory's energy.", "known_errors": ["Against 15 barriers of small molecules on Ru, Rh, Ir and NiAl, derived from measurements (three are those of functionals that match molecular beams, one of them RPBE), the mean absolute error was 0.41 eV (46% of the mean size) in rev-vdW-DF2, 0.50 (55%) in r²SCAN+rVV10, 0.35 (39%) in optB88-vdW and 0.16 (18%) in RPBE. On average rev-vdW-DF2 put the 7 from the gas 0.56 eV (77%) too low, the 5 splittings on the surface 0.29 eV (31%) too low and the 3 recombinations 0.28 eV (22%) too high. In rev-vdW-DF2, 29 differences between them of over 0.2 eV (0.87 on average) were 58% off, and 86% had the right sign. So rev-vdW-DF2 missed our pass mark (0.2 eV and 25%, with differences under 50% off and 85% right in sign). RPBE met it. Trends between faces are barely tested. No measured case had a halogen, a precursor or a large ligand, or was on Mo or a silicide.", "In all 26 whole reactions that were checked against tabulated enthalpies (of metal halides, carbonyls and RuO₄), all four methods put the way from the gaseous precursor to the film too far uphill, by a mean 1.6 to 1.9 eV a molecule (47% to 57% of the mean size). Their spread doesn't show this error, and how it's shared among the steps is unknown.", "A random 162 steps were searched again on PET-MAD alone, about three times as hard and from another seed. In rev-vdW-DF2 its top was over 0.1 eV lower (about 14% of a typical barrier) in 24, and that much higher in 11. Only 10 of the lower ones were converged saddles that lead to the products, and those were at most 0.5 eV lower.", "As a test of the program alone, VASP made r²SCAN+rVV10 single points on the same structures for 1099 steps of smaller fragments without spin. Its barriers differed from our DFT code's by a mean 0.004 eV (0.6% of their mean size), and by at most 0.03."], "outcome": "The top is a saddle that was converged on DFT's forces, with a negative curvature along its mode. DFT relaxations from its two sides gave the structures before and after it. Those could stop at 0.05 eV/Å, so either may be a shelf and no true minimum.", "top_above_the_reactants_eV": {"rev-vdW-DF2": 0.21, "r²SCAN+rVV10": 0.28, "optB88-vdW": 0.19, "RPBE": 0.26, "range": "0.09 eV, 38% of their mean size (0.09 eV without RPBE)"}, "reaction_energy_eV": {"rev-vdW-DF2": -0.34, "r²SCAN+rVV10": -0.37, "optB88-vdW": -0.37, "RPBE": -0.38, "range": "0.04 eV, 11% of their mean size (0.03 eV without RPBE)", "signs": "agree"}, "rates": {"about": "By transition-state theory, at kT/h over the highest in free energy of the top and the two sides, with no tunnelling, diffusion or count of equivalent paths. Where two fragments meet, a constant is per site, and is to be multiplied by both coverages. The adsorbate's atoms vibrate harmonically on a rigid slab, with imaginary modes and those under 50 cm⁻¹ raised to that, which understates the entropy of what is loosely bound.", "°C": [200, 300, 400], "forward": {"rev-vdW-DF2_zero_point_change_to_the_top_eV": -0.03, "rev-vdW-DF2_prefactor_over_the_top_at_300_°C_per_s": "1.8e+13", "log10_rate_constant_per_s": {"rev-vdW-DF2": [11.4, 11.7, 12.0], "r²SCAN+rVV10": [10.6, 11.1, 11.5], "optB88-vdW": [11.6, 11.9, 12.1], "RPBE": [10.8, 11.3, 11.6], "range": [1.0, 0.8, 0.6], "range_without_RPBE": [1.0, 0.8, 0.6]}}, "backward": {"rev-vdW-DF2_zero_point_change_to_the_top_eV": -0.01, "rev-vdW-DF2_prefactor_over_the_top_at_300_°C_per_s": "3.8e+12", "log10_rate_constant_per_s": {"rev-vdW-DF2": [6.9, 7.9, 8.6], "r²SCAN+rVV10": [5.8, 7.0, 7.8], "optB88-vdW": [6.7, 7.8, 8.5], "RPBE": [5.9, 7.1, 7.9], "range": [1.1, 0.9, 0.8], "range_without_RPBE": [1.1, 0.9, 0.8]}}}, "in_rev-vdW-DF2": {"apart": {"Ta(NH3)Cl2*": "Ta to 2 N and 4 Ta; Cl to 1 Ta", "Ta(NH3)Cl*": "Ta to 2 N and 4 Ta", "Cl*": "Cl to 2 Ta"}, "along_the_path": {"before": {"eV_against_the_top_on_the_structures_mesh": -0.08, "parting_Ta1–Cl2_Å": 2.53, "bonded": "Ta to 2 N and 5 Ta; Cl to 1 Ta (×2)"}, "top": {"eV_against_the_top_on_the_structures_mesh": 0.0, "parting_Ta1–Cl2_Å": 3.01, "bonded": "Ta to 2 N and 4 Ta; Cl to 1 Ta (×2)"}, "after": {"eV_against_the_top_on_the_structures_mesh": -0.51, "parting_Ta1–Cl2_Å": 4.32, "bonded": "Ta to 2 N and 4 Ta; Cl to 1 Ta (×2)"}}, "at_the_top": {"bonds_to_the_slab_Å": {"Ta1–N(s)": [1.97, 2.1], "Ta1–Ta(s)": [2.68, 3.19, 3.25, 3.27], "Cl2–Ta(s)": [2.54], "Cl3–Ta(s)": [2.63]}, "own_bonds_Å": {"Ta1–Cl2": 3.01, "Ta1–Cl3": 2.49, "Ta1–N4": 2.31, "N4–H5": 1.03, "N4–H6": 1.03, "N4–H7": 1.02}, "bader_charge_e": 0.24, "bader_charges_e": {"Ta1": 1.54, "Cl2": -0.71, "Cl3": -0.68, "N4": -1.09, "H5": 0.39, "H6": 0.39, "H7": 0.39}, "work_function_eV": {"clean": 4.28, "with_it": 3.37}, "d_band_centre_of_the_bonded_atoms_when_clean_eV": 0.92, "largest_move_of_a_slab_atom_Å": 0.24, "wavenumbers_cm-1": "82i 55 61 74 77 91 110 150 167 187 223 273 354 565 594 1193 1594 1599 3324 3420 3438", "structure_Å": "Ta1 0.00 0.00 0.99; Cl2 -2.47 1.48 1.86; Cl3 2.15 0.82 1.93; N4 -0.35 -0.97 3.05; H5 -1.21 -0.65 3.51; H6 -0.43 -1.98 2.91; H7 0.43 -0.81 3.70; Ta(s) -1.28 -0.06 -1.36; Ta(s) 0.67 2.56 -0.91; Ta(s) 0.66 -2.64 -0.83; N(s) 0.76 0.53 -0.90; Ta(s) 2.84 -0.08 -0.45; N(s) -0.91 -1.55 0.19; Ta(s) -2.41 2.52 -0.45"}}, "run_times": ["a search for a fragment's poses with the learned potential PET-MAD (103 atoms): 659 s on 16 vCPUs (Intel Xeon).", "a search for a step's saddles with the learned potential PET-MAD (103 atoms): 761 s on 16 vCPUs (AMD EPYC).", "rev-vdW-DF2 search for a saddle and its ends in our DFT code, with the learned potential PET-MAD choosing the steps, 2 runs (103 atoms): 953 to 1,336 s each on 16 vCPUs (AMD EPYC).", "rev-vdW-DF2 relaxation of a slab in our DFT code (96 atoms): 72 s on 16 vCPUs (AMD EPYC).", "rev-vdW-DF2 single point on a slab in our DFT code, with a search for lower electronic states, 3 runs (96 to 103 atoms): 51 to 1,728 s each on 16 vCPUs (Intel Xeon).", "r²SCAN+rVV10 single point on a slab in our DFT code, with a search for lower electronic states, 2 runs (96 to 103 atoms): 245 to 514 s each on 16 vCPUs (AMD EPYC, Intel Xeon).", "optB88-vdW single point on a slab in our DFT code, with a search for lower electronic states, 2 runs (96 to 103 atoms): 78 to 168 s each on 16 vCPUs (AMD EPYC, Intel Xeon).", "RPBE single point on a slab in our DFT code, with a search for lower electronic states, 2 runs (96 to 103 atoms): 110 to 153 s each on 16 vCPUs (Intel Xeon).", "searches for saddles and their ends with a learned potential, and not DFT (103 atoms): 14 s on one shared H100.", "rev-vdW-DF2 force constants of an adsorbate by finite differences in our DFT code, 2 runs (103 atoms): 557 to 561 s each on 16 vCPUs (AMD EPYC)."]}